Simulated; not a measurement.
{"formula": "SrCa2GaO", "space_group": "P4/mmm", "property": "optical response and colour of a metal", "method": {"name": "r²SCAN", "program": "dft", "known_error": "In our tests on 21 metals, its reflectance near 633 nm missed the measured one by 4 percentage points in the median, but by 19 to 28 in copper, TiN and AuAl₂, and in an earlier test by 38 in VN."}, "notes": ["The spectrum is that of independent particles, without local fields or spin–orbit coupling. The free electrons' damping isn't calculated, but taken as 0.1 eV. The transitions between bands are smeared by 0.1 eV, and their lifetimes, which would smooth peaks and dips, are left out.", "A reflectance is a flat surface's at normal incidence, and the colour is that of its mirror reflection in daylight. They and ε are means over polarisations. The film is free-standing and has that mean ε, and the sunlight is AM1.5G. The sphere is far smaller than the wavelength, and a value for a range is a mean over photon energy.", "The lowest plasmon is taken as the first energy at which ε₁ rises through zero with an ε₂ under 2, or under 5 if that zero is sharp. The strongest peak of energy loss can lie far higher. Over 8 eV ε₁ often grazes zero, so the plasmon can be many eV wide, and another zero could have counted. Its energy hasn't been tested against measurement."], "values": {"unscreened_plasma_energy_of_free_electrons_eV": 3.27, "least_unscreened_plasma_energy_over_polarisations_eV": 1.97, "polarisation_of_plasmon_and_onset": "across c", "lowest_plasmon_eV": 8.21, "interband_onset_eV": null, "reflectance_percent": {"450 nm": 37, "550 nm": 35, "633 nm": 30, "650 nm": 29}, "permittivity_at_633_nm": {"ε1": 6.9, "ε2": 8.0}, "interband_ε2": {"0.5 eV": 7.2, "0.75 eV": 3.9, "1 eV": 5.0, "1.25 eV": 4.4, "1.5 eV": 4.7, "2 eV": 8.3, "3 eV": 8.8, "5 eV": 4.2}, "colour_CIELAB": {"L*": 65, "a*": -4, "b*": -4, "C*": 5}, "sunlight_absorbed_by_an_opaque_piece_percent": 60, "daylight_through_a_10_nm_film_percent": 41, "width_of_hyperbolic_range_eV": 0.62, "absorption_of_a_small_sphere_in_water_um2_per_um3": {"400 to 700 nm": 17, "700 to 1350 nm": 14}, "mean_interband_ε2_from_800_to_2500_nm": 4.7}, "structure": {"cell": {"a": 4.762, "c": 5.176}, "sites": [["Sr", "1a", 0, 0, 0], ["Ca", "2e", 0, 0.5, 0.5], ["Ga", "1c", 0.5, 0.5, 0], ["O", "1b", 0, 0, 0.5]], "relaxed_in": "r²SCAN", "starting_structure": "a calculated one from the Alexandria database"}, "ground_state": {"method": "r²SCAN", "program": "dft", "energy_above_hull_meV_per_atom": 61, "magnetic_order": "none"}, "notes_on_the_results": {"notes": ["The free electrons' plasma energy is 3.27 eV (3.8 across c and 2.0 along c). The plasmon is given for light polarised across c, where the crystal conducts best. That polarisation's ε₁ first rises through zero at 1.40 eV, but with an ε₂ of 3.1 that is too damped to count as a plasmon. With such a loss a zero counts only if its width is under a fifth of its energy, and this one's width is 0.39 eV. The lowest zero that is sharp, or has little loss, is the plasmon at 8.21 eV. By axis, the lowest plasmons are: none under 8 eV (a zero at 1.40 eV is too damped) across c and 6.78 eV (a zero at 0.53 eV is too damped) along c.", "Up to 8 eV, the mean ε₂ of the transitions between bands has a local peak of 10 at 2.4 eV. For light polarised across c, the ε₂ of the transitions between bands is already over 1 at 0.3 eV, the lowest energy that is looked at, so no onset is given. A clear window, in which it stays under 1 just above the plasmon, is looked for only where the plasmon lies under 5 eV.", "At 633 nm, by axis, ε is 4.6 + 4.4i across c and 12 + 15i along c. Depending on the polarisation, it reflects 22% across c and 44% along c, a contrast of 22 points.", "Between 0.5 and 5 eV, a small sphere of it in water absorbs with its most prominent peak at 1.24 eV, where its cross-section for each volume is 27 μm² per μm³ and ε is −2.9 + 3.4i for the polarisation that absorbs most. By 5 eV that cross-section has risen further, to 91. The sphere's plasmon needs ε₁ near −3.5 and a small ε₂.", "From 0.59 eV to 1.21 eV the crystal is hyperbolic: ε₁ is negative for one polarisation and positive for another, and in both larger in size than ε₂. The loss matters least at 0.66 eV, where ε is −29 + 11i across c and 6.8 + 2.4i along c. Its lower end is set by the positive ε₁, and just beyond it ε is 2.9 + 3.0i along c. Its upper end is set by the negative ε₁, and just beyond it ε is −3.3 + 3.4i across c."]}, "run_times": {"this_property": ["r²SCAN single point with independent-particle optics (5 atoms, 490 k-points, 245-point k-mesh for the optics, 74 bands, k·p interpolation between the k-points): 28 s on 4 vCPUs (AMD EPYC)."]}}